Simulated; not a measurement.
{"material": "amorphous Sb₅₂S₄₈", "family": "selector and phase-change alloys", "design": {"base": "Sb", "second": "S", "second_percent": 48, "third": null, "third_percent": 0, "fourth": null, "fourth_percent": 0}, "nominal_atomic_percent": {"S": 48.0, "Sb": 52.0}, "method": "A learned potential (a NEP) cooled 6 melts of about 100 atoms (starting temperature 1200 K) at 0.7 K/ps, under 0.3 GPa, and another, PET-MAD, annealed them. r²SCAN+rVV10 then relaxed each glass's atoms and volume at 0 K. The melts were cooled under a load, which was chosen to bring six trial glasses near their measured densities. So fast a quench leaves more disorder than a real glass has, and the composition may really crystallise or unmix. VASP then calculated the cells in r²SCAN+rVV10 at one k-point, without spin. A cell counts as relaxed if no force is over 0.15 eV/Å. A learned potential proposes how the ions follow a strain or a field, and directions in which it slides are pinned. That can leave one cell's modulus a fifth too high. The moduli are Voigt's averages, an upper bound. Neighbours are counted within 0.4 Å of the sum of their covalent radii but not across four-membered rings, and their means are over the atoms. The mean bond length averages each kind of bond's median. The formation energy is from the elements' crystals and molecules, whose runs had their own cutoff and k-meshes, with no correction. The electrons' responses are plain r²SCAN's. The spectrum is of independent electrons on a finer mesh, with the empty bands raised by HSE06's shift. Tauc's line is fitted where α is 100,000 to 400,000 per cm. The index is at 1550 nm, from that spectrum alone. The index leaves out the defects' absorption, below the Tauc gap or under 0.25 eV in r²SCAN. A nearly gapless cell's index can be a fifth from the others'.", "check_against_measurements": {"summary": "Against measurements on chalcogenide films and glasses, this method's mean error, and its root-mean-square error in a change, were: density 3% low and 4% (32 cases, and 1 with no value); Young's modulus 14% low and 20% (32 cases); index 7% high and 11% (18 cases); dielectric constant κ 4% high and 24% (8 cases, and 2 with no value); Tauc gap 22% low and 29% (27 cases). Over amorphous materials of all sorts, they were 1% high and 2% for 50 bond lengths, and 1% high and 13% for 53 coordination numbers. Between like materials the Tauc gap did no better than predicting no change. There were too few cases to judge dielectric constant κ. No formation energy or thermal conductivity was compared.", "properties": {"density": {"bar": "met", "least_change_taken_as_resolved": "10%"}, "Young's modulus": {"bar": "missed, with an error in a change of 20%, against a bar of 13% and 44% for predicting no change", "least_change_taken_as_resolved": "22%"}, "refractive index": {"bar": "missed, with an error in a change of 11%, against a bar of 3.5% and 22% for predicting no change", "least_change_taken_as_resolved": "13%"}, "mean bond length": {"bar": "missed, with an error in a change of 2.7% among films, against a bar of 2% and 22% for predicting no change", "least_change_taken_as_resolved": "4%"}, "mean coordination number": {"bar": "missed, with an error in a change of 13% (15% among films), against a bar of 10% and 69% for predicting no change", "least_change_taken_as_resolved": "17%"}}, "failed": {"Tauc gap, between like materials": "an error in a change of 29%, against a bar of 9% and 24% for predicting no change"}}, "remarks": ["Tauc's line is fitted to the cells' mean r²SCAN spectrum of independent electrons, raised by that much, where α is 100,000 to 400,000 cm⁻¹."], "density_g_per_cm3": {"mean": 4.581, "standard_error": 0.024, "cells": 6}, "youngs_modulus_gpa": {"mean": 22.674, "standard_error": 0.604, "cells": 5}, "refractive_index": {"mean": 3.621, "standard_error": 0.116, "cells": 4}, "tauc_gap_ev": {"mean": 0.938, "standard_error": 0.061, "cells": 4}, "mean_coordination": {"mean": 2.593, "standard_error": 0.014, "cells": 6}, "mean_bond_length_angstrom": {"mean": 2.598, "standard_error": 0.002, "cells": 6}, "formation_energy_ev_per_atom": {"mean": -0.126, "standard_error": 0.003, "cells": 6}, "reuss_lower_bound_on_youngs_modulus_gpa": 20.858, "neighbours": {"S": {"Sb": {"number": 2.042, "median_distance_angstrom": 2.495}}, "Sb": {"S": {"number": 1.885, "median_distance_angstrom": 2.495}, "Sb": {"number": 1.218, "median_distance_angstrom": 2.92}}}, "spectrum": {"note": "Near and below the gap it includes the defect states that so fast a quench leaves.", "photon_energy_ev": [0.4, 0.9, 1.4, 1.9, 2.4, 2.9, 3.4, 3.9], "epsilon_2": [0.039, 2.336, 3.157, 6.752, 9.069, 11.599, 12.899, 12.969]}, "notes_on_the_results": {"remarks": ["Cell 1 gave no response to a field. Its Born charges missed their sum rule by over 0.1 e an atom, as a stalled run's can, and it is left out.", "Cell 2 gave no response to a field. The electrons didn't reach self-consistency.", "Cell 2 gave no elastic constants. They came out unstable, which this method's noise can cause.", "Cell 3 gave no response to a field. Its Born charges missed their sum rule by over 0.1 e an atom, as a stalled run's can, and it is left out.", "HSE06's highest filled and lowest empty levels at Γ, which may be a defect's, lie 0.98, 1.23, 0.84, 1.03 eV apart in the cells. It puts the six levels on each side of the gap 0.34 eV further apart, on average, than r²SCAN does.", "The cells' own indices are 3.939, 3.453, 3.602, 3.469, and those cells' mean density is 4.585 g/cm³."]}, "run_times": ["melt and quench on a learned NEP in LAMMPS, and an anneal on PET-MAD-S 1.6, 6 runs (100 atoms): 863 to 1,186 s each on 4 vCPUs (AMD EPYC).", "r²SCAN+rVV10 relaxation in VASP, 6 runs (100 atoms): 772 to 1,728 s each on 16 vCPUs (AMD EPYC, Intel Xeon).", "r²SCAN response to a field in VASP, 3 runs (100 atoms): 3,052 to 7,864 s each on 16 vCPUs (AMD EPYC).", "r²SCAN+rVV10 elastic constants in VASP, 5 runs (100 atoms): 814 to 1,190 s each on 16 vCPUs (AMD EPYC, Intel Xeon).", "HSE06 levels in VASP, 4 runs (100 atoms): 195 to 302 s each on 16 vCPUs (AMD EPYC).", "r²SCAN optical spectrum in VASP, 4 runs (100 atoms): 480 to 749 s each on 16 vCPUs (AMD EPYC, Intel Xeon).", "r²SCAN response to a field in VASP, with no result: 5,568 s on 16 vCPUs (AMD EPYC).", "r²SCAN+rVV10 elastic constants in VASP, with no result: 1,387 s on 16 vCPUs (AMD EPYC).", "r²SCAN+rVV10 force constants in VASP (100 atoms): 406 s on 16 vCPUs (Intel Xeon)."]}